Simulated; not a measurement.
{"formula": "VCrRu", "space_group": "Amm2", "property": "magnetic moments under pressure", "method": {"name": "r²SCAN, from cells of slightly less and more volume with the shape and atoms relaxed, at 0 K", "program": "dft", "known_error": "In our tests of r²SCAN on three strongly magnetic metals, the net moment's fall with pressure was within 12% of the measured one in two of them, but three times too small in YFe₂, and in 29 crystals whose d ln m/d ln V was 1 or more, another meta-GGA found no magnetic order in half, and typically differed by a factor of two in the rest."}, "notes": ["r²SCAN can give V, Cr or Mn moments that are too large, or that the real metal lacks, and may then make it far too soft. In one test, on ten metals in which a third or more of the atoms were of those elements and had at least 1 μB, three bulk moduli were 24 to 43% below the measured ones, and the rest within 18%.", "The remaining notes are on the crystal's structure and ground state.", "r²SCAN puts the magnetic metals Cr, Fe and Co too low in energy beside many of their compounds, so one that has been made can seem unstable, most of all where that element is among its competing phases.", "r²SCAN can give a metal moments that are too large, or that the real one lacks, and can choose the wrong order."], "values": {"log_moment_slope_with_log_volume": 3.32, "hydrostatic_bulk_modulus_GPa": 188}, "structure": {"cell": {"a": 2.959, "b": 4.218, "c": 12.681}, "sites": [["V", "2a", 0, 0, 0], ["V", "2a", 0, 0, 0.3339], ["Cr", "2a", 0, 0, 0.6564], ["Cr", "2b", 0.5, 0, 0.4992], ["Ru", "2b", 0.5, 0, 0.1722], ["Ru", "2b", 0.5, 0, 0.8354]], "relaxed_in": "r²SCAN", "starting_structure": "a calculated one from the Alexandria database"}, "ground_state": {"method": "r²SCAN", "program": "dft", "energy_above_hull_meV_per_atom": 57, "magnetic_order": "ferrimagnetic"}, "notes_on_the_results": {"notes": ["With 2% less and more volume (steps of 0.02 in ln V), and the shape and atoms relaxed, in the same magnetic order, the pressure changes by +3.98 and −3.54 GPa, which is a bulk modulus of 188 GPa. Each 1% of volume changes a by 0.33%, b by 0.33% and c by 0.34%.", "The integral of the spin density's size, which is 1.23 μB per atom, changes by −6.56% when squeezed and by +6.74% when stretched, so d ln m/d ln V is 3.32. The net moment changes by −0.019 and +0.022 μB per formula unit."]}, "run_times": {"this_property": ["r²SCAN relaxation in a fixed cell, 8 runs (6 atoms, 1,080 k-points, spin-polarised): from 28 s (2 steps) to 53 s (3 steps) on 16 vCPUs (Intel Xeon), summing to 5.5 min."]}}